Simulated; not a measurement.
{"property": "core-level binding energies and their shifts (XPS)", "surface": "Ir(111), with a quarter layer of O in fcc hollows (2×2)", "species": "N2H4 (hydrazine), adsorbed whole. 1 of its N is bonded to 1 Ir of the surface. It donates 1 hydrogen bond.", "structure_from": "r²SCAN+rVV10 in our DFT code relaxed it, after a search with a learned potential. It's the lowest structure found in which the adsorbate stays whole, and its reactions, which may lead lower, weren't searched for. In that functional it lies at -2.03 eV from the clean slab and the free adsorbate.", "series": ["Core levels after adsorption of N2H4 on metals with adsorbed O, changing the metal, with its usual cover of O"], "slab": "The slab was cut from the bulk crystal, with 4 atomic layers. The lowest 2 are held at the bulk's places. Here its cell has 64 Ir, 4 O, 2 N and 4 H in all, on 1.02 nm², which makes 0.98 of the added species per nm².", "definition": "A binding energy is the energy that takes one electron out of that atom's core shell, with the other electrons relaxed and the nuclei held, as in the main line of an X-ray photoelectron spectrum (XPS). It counts from the Fermi level. For a shift from a gas, the clean face's work function is added. A shift is this line less the other, so that a positive one is a higher binding energy. Its initial-state part is the change in the depth of the shell's Kohn–Sham level without a hole, and its final-state part is the rest, which is negative where the hole is better screened. Satellites, multiplets and vibrations are left out.", "method": "Plane-wave PAW DFT in VASP 6.6.1, in r²SCAN, RPBE and PBEsol, all on that one structure, with a cutoff of 450 eV, real-space projectors, Gaussian smearing of 0.15 eV, a shifted 3×3 mesh, and the Coulomb kernel cut off across the vacuum. The PAW files are Ir, O, N_GW and H. Each energy is the difference of two self-consistent total energies, with and without the hole (ΔSCF). The hole is spherical and has no spin, and the rest of the core is frozen. The runs have no spin. The electron goes to the Fermi level. Our own classical correction, for a charge and its mirror image with the calculated dipole, takes out the repulsion of the hole's periodic images. Charges are Bader's, from critic2, and count the hole's own. They're only a rough guide to a shift, since a hole makes its atom's basin swell, and the border between two atoms of one element moves easily. So a species' gain of Bader electrons overstates what the hole draws from the slab, most of all where its atom is bonded to the surface. A bond here is a distance within about 0.4 Å of the sum of two covalent radii.", "scale": "The calculation gives only differences, so each functional is made to match one measured line of each element, which no shift depends on: N 1s at 405.52 eV in NH3 gas (as given by Jana and Herbert, 2023); Ir 4f7/2 at 60.8 eV from the Fermi level in iridium (as given by the X-Ray Data Booklet).", "known_errors": "Our lab check was on faces of metals, clean and with atoms or small molecules. r²SCAN missed 19 measured shifts of the substrate's own top atoms by 0.07 eV on average, or 20% of their mean size (RPBE by 0.06 eV and PBEsol by 0.06 eV), and by 0.1 at most, and had the right sign in 15 of the 15 of 0.2 eV or more. It missed 34 binding energies by 0.20 eV on average, or 0.05% (RPBE by 0.26 eV and PBEsol by 0.27 eV), and by 0.7 at most. In a change of those from one species or surface to another it missed by 0.29 eV, or 23% of the changes' mean size. That met our own marks. On the molecules by which we chose the PAW files, r²SCAN's shifts differed on average from those of all-electron PySCF, whose whole core relaxes, by 0.04 eV for N (1%; 8 molecules; 0.02 eV in the final-state part alone). No all-electron calculation has tested the frozen core of Ir. In tests on Al, Cu or Ru, a line moved by 0.02 eV on average and 0.07 at most with the holes twice as far apart, at the same coverage (6 holes, in PBEsol); by 0.01 eV on average and 0.02 at most with a finer k-mesh (6 holes, in PBEsol); by 0.04 eV on average and 0.14 at most with a cutoff of 600 eV and exact projectors (6 holes, in r²SCAN). At the top of a tall species the holes' distance moved one by 0.11 eV. No thicker slab of a metal was tested. No shift of a surface species from a free molecule was checked against measurements, and such a one also has the error of the face's vacuum level. The lines are for this coverage, and include the field of the species in the other cells. In three PBEsol tests outside metals, a quarter of the coverage moved a line by 0.14 to 0.37 eV, or 14 to 27% of the species' change to the vacuum level. A line also depends on its structure: bonds 0.02 Å shorter moved one molecule's Hf 4f by 0.22 eV.", "substrate": {"about": "Its own lines are of a hole in a supercell of 64 atoms of the bulk crystal, at the slab's calculated lattice. The scales' crystals have lattices of their own, so even a pure metal's line can differ a little from the one that sets its scale.", "binding_energy_eV": {"Ir 4f7/2": {"r²SCAN": 60.81, "RPBE": 60.81, "PBEsol": 60.81}}, "clean_face's_work_function_eV": {"r²SCAN": 5.71, "RPBE": 5.47, "PBEsol": 5.73}, "work_function_with_the_species_in_r²SCAN_eV": 5.12}, "lines": [{"line": "N 1s", "atom": "N1", "which_is": "N in N2H4, bonded to 2 H and N, and to Ir of the surface", "atoms_like_it_with_itself": 1, "bond_lengths_ang": {"H": [1.02, 1.02], "N": [1.44], "surface Ir": [2.13]}, "height_over_the_clean_face's_outermost_heavy_atom_ang": 1.0, "binding_energy_eV": {"r²SCAN": 400.58, "RPBE": 400.64, "PBEsol": 400.64}, "shifts": [{"from": "free N2H4's N bonded to 2 H and N", "eV": {"r²SCAN": 0.33, "RPBE": 0.19, "PBEsol": 0.37}, "initial-state_part_in_r²SCAN_eV": 3.84, "final-state_part_in_r²SCAN_eV": -3.51}], "in_r²SCAN": {"bader_charge_without_and_with_the_hole_e": [-0.79, -1.02], "species'_gain_of_bader_electrons_with_the_hole": 0.48, "correction_for_the_hole's_images_already_included_eV": -0.03}}, {"line": "N 1s", "atom": "N2", "which_is": "N in N2H4, bonded to 2 H and N", "atoms_like_it_with_itself": 1, "bond_lengths_ang": {"H": [1.02, 1.02], "N": [1.44]}, "hydrogen_bonds": ["donated to O, 2.08 Å from the H"], "height_over_the_clean_face's_outermost_heavy_atom_ang": 1.8, "binding_energy_eV": {"r²SCAN": 399.32, "RPBE": 399.38, "PBEsol": 399.33}, "shifts": [{"from": "free N2H4's N bonded to 2 H and N", "eV": {"r²SCAN": -0.92, "RPBE": -1.07, "PBEsol": -0.94}, "initial-state_part_in_r²SCAN_eV": 2.02, "final-state_part_in_r²SCAN_eV": -2.94}], "in_r²SCAN": {"bader_charge_without_and_with_the_hole_e": [-0.78, -0.96], "species'_gain_of_bader_electrons_with_the_hole": 0.45, "correction_for_the_hole's_images_already_included_eV": -0.07}}, {"line": "Ir 4f7/2", "atom": "Ir3", "which_is": "surface Ir bonded to 9 Ir, and to N of the species", "atoms_like_it_with_itself": 1, "bond_lengths_ang": {"Ir": "2.72 to 2.75", "species N": [2.13]}, "height_over_the_clean_face's_outermost_heavy_atom_ang": -1.2, "binding_energy_eV": {"r²SCAN": 60.55, "RPBE": 60.54, "PBEsol": 60.55}, "shifts": [{"from": "the substrate's own line", "eV": {"r²SCAN": -0.26, "RPBE": -0.26, "PBEsol": -0.26}, "initial-state_part_in_r²SCAN_eV": -0.4, "final-state_part_in_r²SCAN_eV": 0.14}], "in_r²SCAN": {"bader_charge_without_and_with_the_hole_e": [0.11, -0.05], "correction_for_the_hole's_images_already_included_eV": 0.0}}], "agreement_of_the_functionals": {"shifts_whose_sign_they_agree_on": 3, "shifts_whose_sign_they_disagree_on": 0, "their_mean_span": "0.12 eV, or 23% of the shifts' mean size"}, "clean_face's_top_atoms'_binding_energies_in_r²SCAN_eV": ["Ir bonded to O and 9 Ir, 1.2 Å deep: 60.71", "Ir bonded to 9 Ir, 1.3 Å deep: 60.08", "Ir bonded to 12 Ir, 3.4 Å deep: 60.88"], "structure": {"about": "In Å, with z along the outward normal. The atoms with lines are numbered, and the rest of the species and the slab's nearest atoms follow.", "cell_ang": [[10.844, 0.0, 0.0], [-5.422, 9.391, 0.0], [0.0, 0.0, 20.0]], "atoms": ["N1 0.00 0.00 0.00", "N2 1.15 0.02 0.87", "Ir3 0.16 0.07 -2.12", "H 1.70 -0.79 0.61", "H 1.71 0.83 0.59", "H -0.60 0.77 0.28", "H -0.51 -0.85 0.22", "O 2.88 1.65 -0.93", "O -2.53 1.63 -0.93", "O 0.16 -3.04 -0.92", "Ir 1.58 -2.26 -2.15", "Ir 2.89 0.01 -2.16", "Ir 1.46 2.46 -2.15", "Ir -1.26 -2.26 -2.17", "Ir -2.57 0.00 -2.16", "Ir -1.14 2.47 -2.16", "Ir 1.51 0.85 -4.37", "Ir 0.17 -1.49 -4.38", "Ir -1.18 0.85 -4.39"]}, "run_times": ["the ground state of a slab in VASP, in PBEsol and then RPBE and then r²SCAN (74 atoms): 2,957 s on 16 vCPUs (Intel Xeon).", "a core hole of a slab in VASP, in PBEsol and then RPBE and then r²SCAN, 3 runs (74 atoms): 2,182 to 2,596 s each on 16 vCPUs (AMD EPYC)."]}